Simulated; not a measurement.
{"formula": "SrTiO3", "space_group": "I4/mcm", "property": "orbital make-up of the electronic states", "method": {"name": "r²SCAN, with Löwdin's projections of the states", "program": "our DFT code", "known_error": "In our tests on 61 crystals, our DFT code and VASP agreed within 0.05 eV on a centre and 1 point on a share nine times in ten, but another choice of orbitals often changes a share by 10 to 60% of itself, and typically moves a centre by 0.1 eV, or by 0.3 for an early metal's d and 0.7 for a metal's p."}, "notes": ["Our DFT code projects the states on free atoms' orbitals, made orthogonal by Löwdin's method, and our own script averages over energy, so counts and shares are approximate.", "A shell's centre is the mean energy of the middle 80% of its filled states, over all its element's atoms, and its marks are the means around their 10% and 90% points. Its count includes its share of the bonds, so a formally empty shell has one too.", "What a shell has below the lowest energy that is counted, as in the 2s bands of N, O and F, is left out, so its count can be short.", "Energies are from the valence-band top, and states are counted down to −12 eV. A shell may have gaps between its marks, so its centre is a mean and needn't be a level. Weight in a distant band can pull a mark far out, and the centre too.", "The shares of the highest filled and the lowest empty state are means over any states that are degenerate with them. Those within 0.3 eV can differ, since a flatter band nearby can outweigh that state.", "The rest of the states lies in shells that aren't named, such as most elements' outer s, or in no orbital, as between the atoms. Most metals' empty p shells aren't projected on, so their neighbours' counts and shares take in part of that weight.", "The empty d shell of Sr is projected on for the shares, and not for the counts.", "The d shell of Sr is wide enough to take in part of the neighbours' states, so its weight in the filled states can be too high.", "The remaining notes are on the crystal's structure and ground state.", "The gap in r²SCAN is typically 20 to 30% too narrow, by our tests."], "values": {"filled_shells": {"Ti 3d": {"electrons_per_atom": 2.0, "centre_eV": -3.35, "lower_mark_eV": -4.3, "upper_mark_eV": -1.7}, "O 2p": {"electrons_per_atom": 5.1, "centre_eV": -2.26, "lower_mark_eV": -4.1, "upper_mark_eV": -0.6}}, "shares_within_0.3_eV_of_the_valence_band_top_percent": {"O 2p": 97, "Sr 4d": 2, "the rest": 1}, "shares_within_0.3_eV_of_the_conduction_band_bottom_percent": {"Ti 3d": 94, "O 2p": 3, "Sr 4d": 2}, "shares_of_the_highest_filled_state_percent": {"O 2p": 99, "the rest": 1}, "shares_of_the_lowest_empty_state_percent": {"Ti 3d": 95, "Sr 4d": 4, "O 2p": 1}}, "structure": {"cell": {"a": 5.518, "c": 7.827}, "sites": [["Sr", "4b", 0, 0.5, 0.25], ["Ti", "4c", 0, 0, 0], ["O", "4a", 0, 0, 0.25], ["O", "8h", 0.2333, 0.7333, 0]], "relaxed_in": "r²SCAN", "starting_structure": "a calculated one from the Open Quantum Materials Database"}, "ground_state": {"method": "r²SCAN", "program": "our DFT code", "energy_above_hull_meV_per_atom": 0, "magnetic_order": "none"}, "notes_on_the_results": {"notes": ["The remaining notes are on the crystal's structure and ground state.", "The crystal's relaxation began in space group Cmcm with 20 atoms in the primitive cell, and ended within 0.03 Å of the higher symmetry of space group I4/mcm."]}, "run_times": {"this_property": ["Our DFT code, r²SCAN single point with density of states, 2 runs (10 atoms, 7×7×7 k-mesh, 14×14×14 k-mesh for the density of states): 15 to 18 s each on 16 vCPUs (AMD EPYC).", "Of these, the runs added for the analysis of the shells used 4.8 vCPU-minutes.", "Of these, the runs added for the analysis of the band edges used 4.0 vCPU-minutes."]}}